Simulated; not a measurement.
{"formula": "Ba2Ni3As4", "space_group": "Fmmm", "property": "relaxed structure and formation energy", "method": {"name": "r²SCAN", "program": "dft", "known_error": "On compounds other than oxides and halides in our tests, it missed measured formation enthalpies by 0.06 eV per atom and volumes by 1.6% on average. Its competing phases and elements may have used any of our builds. Put on one zero, their energies agreed within 0.13 meV per atom in nine of ten, but about one magnetic run in fifty ended in another state."}, "notes": ["A learned potential took the relaxation's first steps, and DFT finished it. No distortion of lower symmetry was looked for, except any that an order of spins or orbitals brings, so the crystal may be unstable against one.", "The hull is built from a list of measured and predicted phases of these elements, in the same method. Most of those were relaxed by a learned potential and then loosely by DFT, which in a few left the potential's cell as it was.", "In our tests the cohesive energies of 22 transition metals missed by 0.4 eV per atom on average, and a compound carries its elements' errors in proportion.", "The states at the Fermi level are averaged over about 0.1 eV.", "A label such as Ni1 counts that element's sites, in the structure's order.", "The formation energy is relative to bcc Ba, ferromagnetic fcc Ni and black As (not its usual form).", "Our list of phases has no other structure of this formula, so none was compared."], "structure": {"cell": {"a": 5.809, "b": 9.833, "c": 14.384}, "sites": [["Ba", "8i", 0, 0, 0.3477], ["Ni", "4a", 0, 0, 0], ["Ni", "8e", 0.25, 0.25, 0], ["As", "16m", 0, 0.1651, 0.1141]], "relaxed_in": "r²SCAN", "before_relaxation": {"source": "a calculated one from the Alexandria database", "space_group": "Fmmm", "cell": {"a": 5.858, "b": 9.899, "c": 14.46}, "sites": [["Ba", "8i", 0, 0, 0.3497], ["Ni", "4a", 0, 0, 0], ["Ni", "8e", 0.25, 0.25, 0], ["As", "16m", 0, 0.1649, 0.1154]]}}, "values": {"formation_energy_eV_per_atom": -0.715, "energy_above_hull_meV_per_atom": 77, "cohesive_energy_eV_per_atom": 3.99, "band_gap_eV": 0.0, "states_at_fermi_level_per_eV_per_atom": 0.5, "unenhanced_sommerfeld_coefficient_mJ_per_K2_per_mol_of_atoms": 1.19, "density_g_per_cm3": 6.07, "volume_Å3_per_atom": 22.82, "magnetic_order": "none", "dimensions_of_bonding": 3, "is_polar": false, "nearest_neighbours_Å": {"Ni–As": 2.31, "Ba–As": 3.34}, "neighbours": {"Ba": "8 As (2 at 3.34, 4 at 3.37 and 2 at 3.73 Å) and 6 Ni (4 at 3.60 and 2 at 3.64 Å)", "Ni1": "4 As at 2.31 Å and 4 Ni at 2.86 Å [NiAs₄ square]", "Ni2": "4 As at 2.35 Å and 4 Ni (2 at 2.86 and 2 at 2.90 Å) [NiAs₄ square]", "As": "3 Ni (1 at 2.31 and 2 at 2.35 Å) and 4 Ba (1 at 3.34, 2 at 3.37 and 1 at 3.73 Å)"}, "lowest_mixture_of_other_formulas": [{"formula": "BaNi9As5", "space_group": "P6_3/mmc", "share_of_atoms": 0.543, "formation_energy_eV_per_atom": -0.484, "structure_is_from": "the Materials Project"}, {"formula": "Ba3As4", "space_group": "Fdd2", "share_of_atoms": 0.434, "formation_energy_eV_per_atom": -1.203, "structure_is_by_analogy": true}, {"formula": "NiAs2", "space_group": "Pnnm", "share_of_atoms": 0.023, "formation_energy_eV_per_atom": -0.28, "structure_is_from": "the Materials Project"}], "energy_above_that_mixture_meV_per_atom": 77}, "notes_on_the_results": {"notes": ["Through its 8 As, Ba shares faces with 2 Ba, edges with 8 Ba and 7 Ni, and corners with 10 Ni. Through its 4 As, Ni1 shares edges with 6 Ba and 4 Ni, and corners with 4 Ba. Through its 4 As, Ni2 shares edges with 4 Ba and 4 Ni, and corners with 8 Ba.", "No lower state came from starting with parallel or opposed spins. The first, coarse run had moments, which died in the relaxation."]}, "run_times": {"relaxation_and_ground_state": ["The learned potential PET-OMat, first guess at the structure, which DFT may not use (9 atoms): 15 s on 4 vCPUs (AMD EPYC).", "r²SCAN single point, 8 runs (9 atoms): from 10 s (48 k-points, spin-polarised) to 44 s (192 k-points, spin-polarised, light settings) on 4 vCPUs, summing to 3.1 min.", "r²SCAN single point, 4 runs (spin-polarised, light settings): from 11 s (9 atoms, 192 k-points) to 22 s (18 atoms, 96 k-points) on 16 vCPUs (AMD EPYC), summing to 63 s.", "r²SCAN relaxation, 2 runs (9 atoms, 192 k-points, spin-polarised, 6 steps): 22 to 23 s each on 16 vCPUs (AMD EPYC).", "r²SCAN single point with band energies (9 atoms, 245 k-points, bands at 198 k-points): 11 s on 16 vCPUs (AMD EPYC).", "Together these used 45 vCPU-minutes."]}}